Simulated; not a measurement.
{"step": "H in the O vacancy → the vacancy + H on a nearby anion, in a cell of charge +1", "site": "a vacancy of O", "place": "5.8 Å into the amorphous Al₂O₃ from interface 1, the upper cation-terminated (001) face of In₀.₅Ga₀.₅As under Al₂O₃", "stack": "Al₂O₃ on cation-terminated In₀.₅Ga₀.₅As(001)", "series": ["the reactions of one O vacancy (at O131, a vacancy of O) in a stack of Al₂O₃ on cation-terminated In₀.₅Ga₀.₅As(001), by the reagent", "the step H in the O vacancy → the vacancy + H on a nearby anion, in a cell of charge +1, at the O vacancy of amorphous Al₂O₃ in a stack of Al₂O₃ on cation-terminated In₀.₅Ga₀.₅As(001), by its depth at interface 1, the upper cation-terminated (001) face of In₀.₅Ga₀.₅As under Al₂O₃"], "model": "The clean cell has 262 atoms and is 11.8 × 11.7 Å in the plane. It repeats 19 Å of In₀.₅Ga₀.₅As and 13 Å of amorphous Al₂O₃, with no vacuum. The cell is a periodic stack of 19 Å of In₀.₅Ga₀.₅As(001), at its own r²SCAN lattice in the plane, and 13 Å of amorphous Al₂O₃, of about 3.2 g/cm³. The alloy is ordered, with In and Ga in alternate planes that are normal to the interface. The channel's two faces have 19 In–O, 14 Ga–O and 2 Ga–H bonds. The film has just enough oxygen to close every shell. The learned potentials NEP89 and PET-MAD melted the film and cooled it over about 140 ps, with restraints that kept the faces' chosen bonds, the layers and a small dipole, and kept it from crystallising. It was chosen from several such quenches for a clean gap and a weak field in the channel, in r²SCAN. r²SCAN made and undid 12 defects in it, to let it settle, and relaxed its atoms and its period. A real interface has many local structures, and this is only one model. The disorder of so small a cell leaves a built-in field of about 0.5 V/nm in the film, in HSE06, which shifts its levels with depth.", "method": "Plane-wave PAW DFT in our DFT code, with waves that fade out about a cutoff of 510 eV and end at 561, the one k-point (¼, ¼, ¼) and 0.01 eV of Gaussian smearing. A model of springs sketched routes for this step, with its possible partners and the sides from which they meet. A learned potential followed those, and proposed 4 routes. The meta-GGA r²SCAN took a single point at each one's top, and relaxed the ends of the lowest 2, with all atoms free in a fixed lattice. It ran a climbing-image nudged elastic band of five inner images on 2 of them, and the one with about the lowest top is given, with a preference for the named bonds and for low ends. The screened hybrid HSE06 then relaxed that route's ends and band again. The values in the double range-separated hybrid HISS are single points on HSE06's structures. A charge's periodic images are removed by this study's own solution of Komsa and Pasquarello's model for layered dielectrics. A band edge is the bulk's in the same functional, lined up by the potential in its layer. Every functional's start, top and end were solved with a search for lower electronic states. This is one step at one site of one model, and another mechanism can be lower. The energies have no vibrations, tunnelling or temperature.", "known_errors": "Against 10 measured activation energies of H₂'s reaction with dangling bonds and of the H's loss, with zero-point terms, HSE06 was 0.35 eV off on average (16% of their size). That missed our marks, but beat predicting no change between like cases. The others' mean misses were: HISS 0.36 eV (17%), r²SCAN 0.39 eV (18%). At the Si and Ge of a channel, its barriers counted from H₂ in the gas were on average 0.33 eV too low (21%), and its energies to free an H atom 0.48 eV too high (18%). Some of the measured barriers count from H₂ dissolved in the oxide, which could move that first error by 0.1 eV (6%) either way. Those are all in Si, SiGe, SiC or SiO₂, and no other material's, passivant's or step's energy was checked. In 162 cases drawn at random, a wider search from another seed found a top over 0.1 eV lower in r²SCAN for 11, by up to 1.05 eV (65% of its barrier). In 124 cases, VASP's r²SCAN barrier on the same structures differed by 0.01 eV on average (0.9%).", "notes": ["In r²SCAN another route's end, with the products placed otherwise, lies 0.17 eV under this one's, so the barrier from there is that much higher.", "The two paths differ in whether Al181–H263 changes, so some of the functionals' spread may come from that."], "conventions": "The reaction energy is the end's less the start's. Each is this route's own local minimum, with the reactants or the products side by side, and their lowest form can lie well under it. Atoms keep their numbers in the clean stack, but for added ones and the site's own H, which follow those, and z runs across the layers. Each near atom is given in one periodic image, so a bond may cross the cell's edge. An IAO charge is an atom's charge in our DFT code's intrinsic atomic orbitals. This thin cell's gap is wider than the bulk's, so it can hold a carrier on atoms that it would leave in a thick layer.", "bonds_in_HSE06": {"broken": ["Al151–H263", "Al181–O204", "Al181–H263", "Al218–O228", "Al218–O254"], "formed": ["O204–Al208", "O204–H263"]}, "barrier_eV": {"HSE06": 2.4, "HISS": 2.58, "r²SCAN": 2.44}, "reverse_barrier_eV": {"HSE06": 0.16, "HISS": 0.2, "r²SCAN": 0.07}, "reaction_energy_eV": {"HSE06": 2.24, "HISS": 2.38, "r²SCAN": 2.37}, "agreement_of_the_functionals": {"spread_of_the_barrier": "0.18 eV, or 8% of HSE06's barrier", "all_give_the_reaction_energy_one_sign": true}, "paths": {"HSE06": {"distance_along_it_angstrom": [0.0, 0.71, 1.43, 2.05, 2.77, 3.46, 3.92], "uncorrected_energy_eV": [0.0, 0.09, 0.23, 0.28, 1.0, 2.38, 2.22], "lengths_angstrom": {"Al151–H263": [1.83, 1.85, 1.91, 1.99, 2.17, 2.46, 2.68], "Al152–H263": [2.85, 2.76, 2.65, 2.53, 2.38, 2.46, 2.49], "Al181–O204": [1.89, 1.92, 2.18, 2.61, 2.78, 2.73, 2.85], "Al181–H263": [1.78, 1.75, 1.69, 1.65, 1.67, 1.88, 2.09], "O204–Al208": [2.93, 2.76, 2.23, 1.97, 1.95, 2.08, 2.08], "O204–H263": [2.51, 2.52, 2.59, 2.59, 2.02, 1.23, 1.0], "Al218–O228": [2.18, 2.56, 2.77, 2.87, 2.89, 2.9, 2.91], "Al218–O254": [2.07, 2.34, 2.62, 2.72, 2.74, 2.73, 2.74]}}, "r²SCAN": {"distance_along_it_angstrom": [0.0, 0.71, 1.38, 2.1, 2.8, 3.47, 3.82], "uncorrected_energy_eV": [0.0, 0.09, 0.22, 0.32, 1.15, 2.42, 2.35], "lengths_angstrom": {"Al151–H263": [1.83, 1.84, 1.89, 1.97, 2.18, 2.47, 2.64], "Al152–H263": [2.86, 2.76, 2.67, 2.5, 2.39, 2.47, 2.49], "Al181–O204": [1.89, 1.92, 2.16, 2.66, 2.8, 2.74, 2.84], "Al181–H263": [1.77, 1.75, 1.7, 1.66, 1.67, 1.89, 2.06], "O204–Al208": [2.92, 2.76, 2.25, 1.97, 1.95, 2.08, 2.07], "O204–H263": [2.51, 2.52, 2.61, 2.56, 1.97, 1.21, 1.02], "Al218–O228": [2.19, 2.57, 2.76, 2.87, 2.88, 2.89, 2.9], "Al218–O254": [2.07, 2.34, 2.62, 2.73, 2.73, 2.73, 2.75]}}}, "hydrogen's_vibrations_in_r²SCAN": {"moving_atoms_with_all_others_held": ["H263"], "harmonic_modes_per_cm": {"start": [902, 997, 1432], "top": ["919i", 1142, 1352], "end": [954, 1139, 2481]}, "zero_point_energy_to_add_eV": {"barrier": {"H": -0.052, "D": -0.037}, "reverse_barrier": {"H": -0.129, "D": -0.091}, "reaction_energy": {"H": 0.077, "D": 0.054}}}, "rates": {"about": "Estimates as (kT/h) exp(−barrier/kT), with any zero-point term above, and with no entropy or tunnelling. They are for atoms that already lie as at that end, so the supply of a reactant isn't in them. A barrier under 0.15 eV has none, nor has a path with no top between its ends, or an end that is held or that lies over a dip. The isotope ratio is from the harmonic partition functions of the modes above. An error of 0.1 eV is a factor of 18 at 125 °C, and of 6 at 400 °C.", "forward at 125 °C": {"log10_per_second": {"HSE06": -16.8, "HISS": -19.1, "r²SCAN": -17.3}, "spread_in_decades": 2.3, "rate_over_that_with_D_for_every_moving_H": 1.7}, "forward at 400 °C": {"log10_per_second": {"HSE06": -4.4, "HISS": -5.8, "r²SCAN": -4.7}, "spread_in_decades": 1.4, "rate_over_that_with_D_for_every_moving_H": 1.5}}, "electrons_in_HSE06": {"gap of In₀.₅Ga₀.₅As, eV": 0.52, "start": {"iao_charges": {"H263": -0.26, "Al181": 1.25, "Al151": 1.25, "Al152": 1.34, "O204": -0.9}, "localised orbitals over the valence edge of In₀.₅Ga₀.₅As": [{"eV": -2.81, "spin": "both", "filling": 1.0, "largest_shares": {"O204": 0.17, "O228": 0.05, "O189": 0.05, "H263": 0.04}}]}, "top": {"iao_charges": {"H263": 0.16, "Al181": 0.95, "Al151": 1.16, "Al152": 1.29, "O204": -0.8}, "localised orbitals over the valence edge of In₀.₅Ga₀.₅As": [{"eV": -0.66, "spin": "both", "filling": 1.0, "largest_shares": {"H263": 0.25, "Al181": 0.19, "O204": 0.16, "Al151": 0.08}}]}, "end": {"iao_charges": {"H263": 0.31, "Al181": 0.86, "Al151": 1.07, "Al152": 1.28, "O204": -0.75}, "localised orbitals over the valence edge of In₀.₅Ga₀.₅As": [{"eV": -0.47, "spin": "both", "filling": 1.0, "largest_shares": {"Al181": 0.27, "H263": 0.16, "Al151": 0.15, "O129": 0.06}}]}}, "ends_in_HSE06": {"start": [{"atom": "H263", "bonds_angstrom": {"Al181": 1.776, "Al151": 1.835}, "bond_angles_degrees": [134.4]}, {"atom": "Al181", "bonds_angstrom": {"O136": 1.772, "H263": 1.776, "O259": 1.819, "O204": 1.887, "O155": 1.905}}, {"atom": "Al151", "bonds_angstrom": {"O253": 1.78, "O185": 1.791, "H263": 1.835, "O129": 1.851, "O160": 1.913}}, {"atom": "Al152", "bonds_angstrom": {"O189": 1.721, "O160": 1.776, "O132": 1.8, "O229": 1.853}, "bond_angles_degrees": [98.2, 98.9, 99.4, 102.8, 123.8, 137.4]}, {"atom": "O204", "bonds_angstrom": {"Al237": 1.761, "Al181": 1.887, "Al247": 1.96}, "bond_angles_degrees": [91.4, 92.1, 137.8]}], "end": [{"atom": "H263", "bonds_angstrom": {"O204": 1.0}}, {"atom": "Al181", "bonds_angstrom": {"O136": 1.779, "O155": 1.801, "O259": 1.856}, "bond_angles_degrees": [98.5, 99.4, 103.0]}, {"atom": "Al151", "bonds_angstrom": {"O253": 1.81, "O185": 1.815, "O129": 1.864, "O160": 1.917}, "bond_angles_degrees": [87.8, 89.8, 95.5, 98.8, 105.3, 165.7]}, {"atom": "Al152", "bonds_angstrom": {"O189": 1.725, "O160": 1.758, "O229": 1.803, "O132": 1.853}, "bond_angles_degrees": [92.7, 95.3, 104.2, 105.7, 119.8, 139.7]}, {"atom": "O204", "bonds_angstrom": {"H263": 1.0, "Al237": 1.797, "Al208": 2.076, "Al247": 2.254}, "bond_angles_degrees": [88.7, 100.4, 106.6, 106.7, 121.2, 130.0]}]}, "near_atoms_in_HSE06_angstrom": {"start": {"H263": [-0.03, -1.57, -0.82], "O204": [0.55, 0.58, 0.34], "Al181": [1.08, -0.26, -1.27], "Al237": [0.35, 0.14, 2.03], "O189": [-1.51, 1.41, -1.03], "Al152": [-2.41, -0.02, -0.74], "Al151": [-0.59, -2.28, 0.77], "O259": [2.76, -0.05, -0.59], "Al247": [2.35, 1.25, 0.67], "O253": [-0.35, -1.43, 2.32], "O136": [0.73, 1.03, -2.43], "O160": [-2.25, -1.5, 0.23], "Al208": [-1.31, 2.82, 0.04], "O232": [2.1, 0.21, 2.13], "O129": [1.09, -3.06, 0.84], "O194": [-2.41, 0.94, 2.01], "O229": [-2.29, -0.8, -2.42], "O239": [1.83, 3.03, 0.24], "O155": [1.76, -1.41, -2.62], "O240": [-0.52, 3.1, 1.59], "O169": [-0.19, 0.98, 3.42], "O132": [-3.92, 0.72, -0.09], "Al218": [-3.87, 1.98, 1.41], "Al147": [1.12, -3.02, -2.95], "Al244": [-3.98, -2.07, 0.22], "Al170": [-2.97, 0.39, -3.57], "O150": [-4.94, -1.57, -1.16], "Al154": [-5.36, 0.25, -0.98], "O228": [-3.14, 3.04, 3.17], "O254": [-4.84, 1.11, 3.01]}, "top, those over 0.1 Å from the start": {"H263": [0.0, 0.0, 0.0], "O204": [0.18, 1.04, 0.64], "Al181": [1.06, -0.42, -1.49], "Al237": [0.21, 0.23, 2.23], "O189": [-1.56, 1.37, -1.12], "Al152": [-2.28, -0.18, -0.89], "O259": [2.57, -0.04, -0.53], "Al247": [2.3, 1.33, 0.75], "O253": [-0.48, -1.35, 2.36], "Al208": [-1.07, 2.62, 0.13], "O232": [1.96, 0.2, 2.12], "O194": [-2.58, 1.05, 2.11], "O229": [-2.26, -0.9, -2.55], "O155": [1.79, -1.51, -2.73], "O240": [-0.56, 3.26, 1.73], "O169": [-0.32, 1.07, 3.59], "O132": [-3.86, 0.55, -0.25], "Al218": [-3.79, 1.83, 1.02], "Al147": [1.14, -3.14, -3.02], "Al244": [-4.06, -1.97, 0.27], "Al154": [-5.38, 0.16, -1.1], "O228": [-3.14, 3.25, 3.46], "O254": [-4.99, 1.11, 3.38]}, "end, those over 0.1 Å from the start": {"H263": [-0.08, 0.34, 0.07], "O204": [0.12, 1.1, 0.7], "Al181": [1.03, -0.5, -1.48], "Al237": [0.22, 0.22, 2.26], "Al152": [-2.31, -0.18, -0.91], "O259": [2.55, -0.05, -0.51], "O253": [-0.46, -1.37, 2.33], "Al208": [-1.11, 2.67, 0.13], "O232": [1.97, 0.24, 2.12], "O194": [-2.59, 1.06, 2.11], "O229": [-2.27, -0.9, -2.56], "O155": [1.81, -1.54, -2.73], "O240": [-0.57, 3.28, 1.74], "O169": [-0.33, 1.07, 3.6], "O132": [-3.87, 0.56, -0.26], "Al218": [-3.79, 1.84, 1.02], "Al147": [1.14, -3.15, -3.02], "Al244": [-4.06, -1.97, 0.27], "Al170": [-2.98, 0.33, -3.65], "Al154": [-5.39, 0.16, -1.1], "O228": [-3.13, 3.26, 3.46], "O254": [-4.99, 1.12, 3.38]}}, "other_routes_in_r²SCAN": ["Its top lies 0.10 eV over the given one's."], "run_times": ["r²SCAN relaxation in our DFT code (262 atoms): 176 s on 16 vCPUs (AMD EPYC).", "r²SCAN single point with a search for lower states in our DFT code, 4 runs (262 atoms): 114 to 287 s each on 32 vCPUs (AMD EPYC, AMD EPYC 9755, Intel Xeon).", "sketches of the reaction's routes from a model of springs: 5 s on 2 vCPUs (AMD EPYC).", "searches for saddles and their ends with a learned potential, and not DFT (262 atoms): 46 s on one shared H100.", "r²SCAN single point in our DFT code, 4 runs (262 atoms): 89 to 215 s each on 16 vCPUs (AMD EPYC, AMD EPYC 9755, Intel Xeon, Intel Xeon 6975P-C).", "r²SCAN relaxation of a reaction's end in our DFT code, 4 runs (262 atoms): 244 to 581 s each on 16 vCPUs (Intel Xeon, Intel Xeon 6975P-C).", "r²SCAN elastic band in our DFT code, 2 runs (262 atoms): 1,348 to 2,075 s each on 32 vCPUs (AMD EPYC 9755, Intel Xeon).", "HSE06 relaxation in our DFT code (262 atoms): 330 s on 32 vCPUs (AMD EPYC).", "HSE06 single point with a search for lower states in our DFT code (262 atoms): 55 s on one H200.", "HSE06 relaxation of a reaction's end in our DFT code, 2 runs (262 atoms): 334 to 485 s each on 32 vCPUs (AMD EPYC, AMD EPYC 9755).", "HSE06 elastic band in our DFT code (262 atoms): 148 s on one H100.", "HSE06 single point with a search for lower states in our DFT code, 3 runs (262 atoms): 54 to 55 s each on one H100.", "HISS single point with a search for lower states in our DFT code, 4 runs (262 atoms): 68 to 74 s each on one H100.", "r²SCAN displacements of hydrogen in our DFT code, 3 runs (262 atoms): 251 to 487 s each on 16 vCPUs (AMD EPYC 9R45, Intel Xeon 6975P-C)."]}